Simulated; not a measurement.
{"formula": "K3Yb(BO3)2", "space_group": "Pnnm", "property": "magnetic ground state among collinear orders", "method": {"name": "r²SCAN", "program": "dft", "known_error": "On compounds of Ce, Yb and the actinides in our tests, it told rightly whether a magnet has a net moment or is an antiferromagnet in 29 of 41, and gave moments to 30 of 43 that have no magnetic order. Its competing phases and elements may have used any of our builds. Put on one zero, their energies agreed within 0.13 meV per atom in nine of ten, but about one magnetic run in fifty ended in another state."}, "notes": ["The moments are spins alone, and a site's is that within a sphere whose radius is about 0.4 of its atom's shortest bond.", "The values with spin–orbit coupling rest on a further run, with no atom moved and the spins started along c. All the others leave it out.", "r²SCAN binds trivalent Yb too weakly, by about 0.6 eV for each Yb atom beyond its usual error, and divalent YbCl₂ by 0.4, in our tests against measurement. It also puts Yb's filled 4f levels too high, which narrows the gap of a compound of divalent Yb or closes it.", "Beside the open 4f shell of trivalent Ce, Eu or Yb, the gap in r²SCAN usually opens at the 4f levels, and was 4 to 8 times too narrow in our tests on five oxides."], "caution": "Some of these results are doubtful; see the notes after them.", "structure": {"cell": {"a": 6.749, "b": 9.3, "c": 5.499}, "sites": [["K", "2a", 0, 0, 0], ["K", "4g", 0.2278, 0.3323, 0], ["Yb", "2d", 0, 0.5, 0.5], ["B", "4g", 0.2346, 0.6662, 0], ["O", "4g", 0.3089, 0.8048, 0], ["O", "8h", 0.1965, 0.5969, 0.2178]], "relaxed_in": "r²SCAN", "starting_structure": "a guess, made by putting other elements into another crystal's structure, and relaxing or resizing it with learned potentials"}, "values": {"magnetic_order": "ferromagnetic", "kind_of_order_is_decided_in_this_method": false, "net_moment_μB_per_formula_unit": 1.0, "magnetisation_T": 0.068, "site_moments_μB": {"Yb": 0.94}, "with_spin_orbit": {"sizes_of_spin_moments_μB": {"Yb": 0.85}, "net_spin_moment_μB_per_formula_unit": 0.91}, "without_it_on_the_same_k_points": {"sizes_of_spin_moments_μB": {"Yb": 0.94}, "net_spin_moment_μB_per_formula_unit": 1.0}, "list_of_orders": [{"order": "spins opposed in all of the Yb–Yb pairs at 5.50 Å, half at 6.37 Å and all at 6.76 Å", "energy_meV_per_magnetic_atom": -0.1}, {"order": "spins opposed in all of the Yb–Yb pairs at 5.50 Å, half at 6.37 Å and none at 6.76 Å", "energy_meV_per_magnetic_atom": -0.1}, {"order": "parallel spins", "energy_meV_per_magnetic_atom": 0}, {"order": "spins opposed in none of the Yb–Yb pairs at 5.50 Å, half at 6.37 Å and all at 6.76 Å", "energy_meV_per_magnetic_atom": 0.1}]}, "ground_state": {"method": "r²SCAN", "program": "dft", "energy_above_hull_meV_per_atom": 0}, "notes_on_the_results": {"notes": ["By their coarse meshes of k-points, the list's energies can be several meV off.", "The lowest orders that were compared lie within 1 meV per magnetic atom of each other, so in this method the crystal would order only below about 10 K, if at all, unless other pairs of spins couple more strongly.", "The magnetic order is undecided, since the lowest states are too close to rank with confidence. One of them has opposed spins and no net moment, and the values are for another.", "No state is clearly lower than this one, of those found from seven collinear starts. The list's distances and energies, per Yb, are from rougher runs with fewer k-points, on the structure relaxed from parallel spins. With the two compared states relaxed and with the full k-points, the best other state lies 0.1 meV per Yb lower. That is so slight that parallel spins are shown by convention. The gap depends on the order: in r²SCAN and on the same k-points, another state, with opposed spins and no net moment, has a gap that is 0.05 eV wider. The list leaves out further states, from +0.1 up."]}}